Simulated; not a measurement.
{"formula": "Na2CdOTe", "space_group": "P4/mmm", "property": "effective masses", "method": {"name": "r²SCAN without spin–orbit coupling or phonons, as the bare bands' conductivity masses, averaged over each edge's carriers at 300 K", "program": "The DFT code and BoltzTraP2 26.3.1"}, "notes": ["A carrier's mass is the harmonic mean over directions.", "The distance to the next band is the least at one k-point, among the states within 0.1 eV of the edge.", "Spin–orbit coupling on its heavy atoms can change the masses markedly.", "The remaining notes are on the crystal's structure and ground state.", "The ground state's two gaps alone don't show whether spin–orbit coupling has inverted the bands.", "The gap of an oxide of Zn, Cd, In or tetravalent Sn in r²SCAN is often half the real one."], "caution": "Some of these results are doubtful; see the notes after them.", "structure": {"cell": {"a": 4.654, "c": 4.461}, "sites": [["Na", "2e", 0, 0.5, 0.5], ["Cd", "1a", 0, 0, 0], ["O", "1b", 0, 0, 0.5], ["Te", "1c", 0.5, 0.5, 0]], "relaxed_in": "r²SCAN", "starting_structure": "a calculated one from the Alexandria database"}, "values": {"electron_mass_mₑ": 0.18, "electron_masses_by_direction_mₑ": {"in the ab plane": 0.17, "along c": 0.21}, "electron_density_of_states_mass_mₑ": 0.18, "effective_density_of_conduction_states_at_300_K_per_cm3": 1.9e+18, "conduction_bottom_at": "M", "distance_to_the_next_conduction_band_eV": "over 5", "hole_mass_mₑ": 1.0, "hole_masses_by_direction_mₑ": {"in the ab plane": 12, "along c": 0.36}, "hole_density_of_states_mass_mₑ": 4.3, "effective_density_of_valence_states_at_300_K_per_cm3": 2.2e+20, "valence_top_at": "M", "distance_to_the_next_valence_band_eV": 0.09}, "ground_state": {"method": "r²SCAN", "program": "dft", "energy_above_hull_meV_per_atom": 39, "magnetic_order": "none"}, "notes_on_the_results": {"notes": ["Electrons, whose edge lies at M: 0.17 mₑ in the ab plane and 0.21 along c, with a harmonic mean of 0.18. Their density-of-states mass, with all bands and valleys, is 0.18 mₑ. At the edge's own wavevector, the next band lies 5.70 eV higher. Among the states within 0.1 eV of the edge, that vertical distance falls to about 5.60 eV.", "With spin–orbit coupling the valence top is at Γ, so the holes' masses may differ from these.", "The gap of these bands, 0.13 eV, is well under HSE06's with spin–orbit coupling, 0.43, so a light band's mass is probably too light."], "on_the_method": {"known_error": "These bands' gap is far from HSE06's, which our tests don't cover, and a light band's mass can then be off by a factor of two or more."}}, "run_times": {"this_property": ["r²SCAN single point with band energies, 6 runs (5 atoms, 250 k-points): from 5 s (bands at 70 k-points) to 18 s (bands at 264 k-points) on 4 vCPUs (Intel Xeon), summing to 59 s.", "BoltzTraP2, band interpolation and Boltzmann transport (5 atoms, 4 bands, 801 irreducible k-points): 52 s on 4 vCPUs (AMD EPYC).", "Together these used 7.4 vCPU-minutes."]}}